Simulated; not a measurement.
{"formula": "ZrFeZn2", "space_group": "Cmcm", "property": "orbital make-up of the electronic states", "method": {"name": "r²SCAN, with Löwdin's projections of the states", "program": "our DFT code", "known_error": "In our tests on 61 crystals, our DFT code and VASP agreed within 0.05 eV on a centre and 1 point on a share nine times in ten, but another choice of orbitals often changes a share by 10 to 60% of itself, and typically moves a centre by 0.1 eV, or by 0.3 for an early metal's d and 0.7 for a metal's p."}, "notes": ["Our DFT code projects the states on free atoms' orbitals, made orthogonal by Löwdin's method, and our own script averages over energy, so counts and shares are approximate.", "A shell's centre is the mean energy of the middle 80% of its filled states, over all its element's atoms, and its marks are the means around their 10% and 90% points. Its count includes its share of the bonds, so a formally empty shell has one too.", "In our tests against measurement (in arXiv:1505.05245 and arXiv:2007.11150), r²SCAN put the d states of Zn and Cd 1.6 to 3.2 eV too high.", "Energies are from the Fermi level, and states are counted down to −12 eV, or −17 for Zr 4d and Zn 3d. A shell may have gaps between its marks, so its centre is a mean and needn't be a level. Weight in a distant band can pull a mark far out, and the centre too.", "Densities of states are of both spins, and are converged to about 5%, except beside narrow peaks and in dips. Those at the Fermi level are averaged over about 0.1 eV, so beside a steep edge they take in its tail.", "The rest of the states lies in shells that aren't named, such as most elements' outer s, or in no orbital, as between the atoms. Most metals' empty p shells aren't projected on, so their neighbours' counts and shares take in part of that weight.", "The remaining notes are on the crystal's structure and ground state.", "r²SCAN puts the magnetic metals Cr, Fe and Co too low in energy beside many of their compounds, so one that has been made can seem unstable, most of all where that element is among its competing phases.", "r²SCAN can give a metal moments that are too large, or that the real one lacks, and can choose the wrong order."], "caution": "The crystal's structure or ground state is in some doubt; see the notes after the results.", "values": {"filled_shells": {"Zr 4d": {"electrons_per_atom": 3.5, "centre_eV": -1.81, "lower_mark_eV": -5.4, "upper_mark_eV": -0.3}, "Fe 3d": {"electrons_per_atom": 6.8, "centre_eV": -2.52, "lower_mark_eV": -4.0, "upper_mark_eV": -0.7}, "Zn 3d": {"electrons_per_atom": 9.9, "centre_eV": -7.36, "lower_mark_eV": -7.8, "upper_mark_eV": -6.9}}, "states_at_the_fermi_level_per_eV_per_atom": 0.67, "mean_states_per_eV_per_atom_in_ranges_from_the_fermi_level": {"−1.5 to 0 eV": 0.85, "−0.3 to 0 eV": 0.68, "0 to 0.3 eV": 0.56, "0 to 1.5 eV": 0.61}, "shares_at_the_fermi_level_percent": {"Zr 4d": 44, "Fe 3d": 28, "Zn 3d": 1, "the rest": 26}, "states_at_the_fermi_level_per_eV_per_atom_of_its_element": {"Zr 4d": 1.19, "Fe 3d": 0.76, "Zn 3d": 0.017}}, "structure": {"cell": {"a": 4.263, "b": 9.43, "c": 6.259}, "sites": [["Zr", "4c", 0, 0.0899, 0.25], ["Fe", "4c", 0, 0.7948, 0.25], ["Zn", "8f", 0, 0.3749, 0.0558]], "relaxed_in": "r²SCAN", "starting_structure": "a guess, made by putting other elements into a known structure and scaling its cell"}, "ground_state": {"method": "r²SCAN", "program": "our DFT code", "energy_above_hull_meV_per_atom": 180, "magnetic_order": "antiferromagnetic"}, "notes_on_the_results": {"notes": ["Within 1.5 eV of the Fermi level the density of states, per eV and atom and averaged over about 0.1 eV, is highest (1.03) at −1.10 eV. It stays above half of that from −1.68 to +0.18 eV, which reaches beyond those 1.5 eV. Within 1.5 eV of the Fermi level it is lowest (0.43) at the upper end of that range.", "The remaining notes are on the crystal's structure and ground state.", "The crystal's relaxation moved far from the starting structure."]}, "run_times": {"this_property": ["Our DFT code, r²SCAN single point with density of states (16 atoms, 192 k-points, 1,232-point k-mesh for the density of states, spin-polarised): 72 s on 16 vCPUs (AMD EPYC)."]}}